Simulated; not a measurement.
{"formula": "Cr2Fe21B6", "space_group": "Fm-3m", "property": "relaxed structure and formation energy", "method": {"name": "r²SCAN", "program": "dft", "known_error": "On magnetic metals in our tests, it missed measured formation enthalpies by 0.08 eV per atom and volumes by 2% on average. Its competing phases and elements may have used any of our builds. Put on one zero, their energies agreed within 0.13 meV per atom in nine of ten, but about one magnetic run in fifty ended in another state."}, "notes": ["A learned potential took the relaxation's first steps, and DFT finished it. No distortion of lower symmetry was looked for, except any that an order of spins or orbitals brings, so the crystal may be unstable against one.", "The hull is built from a list of measured and predicted phases of these elements, in the same method. Most of those were relaxed by a learned potential and then loosely by DFT, which in a few left the potential's cell as it was.", "In our tests the cohesive energies of 22 transition metals missed by 0.4 eV per atom on average, and a compound carries its elements' errors in proportion.", "The states at the Fermi level are averaged over about 0.1 eV.", "A label such as Fe1 counts that element's sites, in the structure's order.", "The formation energy is relative to antiferromagnetic bcc Cr, ferromagnetic bcc Fe and α-rhombohedral B.", "Our list of phases has no other structure of this formula, so none was compared.", "r²SCAN puts the magnetic metals Cr, Fe and Co too low in energy beside many of their compounds, so one that has been made can seem unstable, most of all where that element is among its competing phases. In our tests, the formation energies of CoSb, Co₂P, Zr₂Co, HfCo₂, FeGe, FeSi and Cr₃Si lay about 0.1 to 0.2 eV per atom above measured ones, but those of Pt's alloys with Cr or Fe (CrPt₃, FePt, FePt₃ and Fe₃Pt) lay about as far below.", "r²SCAN can give a metal moments that are too large, or that the real one lacks, and can choose the wrong order."], "structure": {"cell": {"a": 10.67}, "sites": [["Cr", "8c", 0.25, 0.25, 0.25], ["Fe", "4a", 0, 0, 0], ["Fe", "32f", 0.3834, 0.3834, 0.3834], ["Fe", "48h", 0, 0.1714, 0.1714], ["B", "24e", 0.2741, 0, 0]], "relaxed_in": "r²SCAN", "before_relaxation": {"source": "a calculated one from the Alexandria database", "space_group": "Fm-3m", "cell": {"a": 10.558}, "sites": [["Cr", "8c", 0.25, 0.25, 0.25], ["Fe", "4a", 0, 0, 0], ["Fe", "32f", 0.3812, 0.3812, 0.3812], ["Fe", "48h", 0, 0.1708, 0.1708], ["B", "24e", 0.2753, 0, 0]]}}, "values": {"formation_energy_eV_per_atom": -0.12, "energy_above_hull_meV_per_atom": 39, "cohesive_energy_eV_per_atom": 5.02, "band_gap_eV": 0.0, "states_at_fermi_level_per_eV_per_atom": 0.55, "unenhanced_sommerfeld_coefficient_mJ_per_K2_per_mol_of_atoms": 1.29, "density_g_per_cm3": 7.34, "volume_Å3_per_atom": 10.47, "magnetic_order": "ferrimagnetic", "kind_of_order_is_decided_in_this_method": true, "net_moment_μB_per_formula_unit": 44.22, "dimensions_of_bonding": 3, "is_polar": false, "nearest_neighbours_Å": {"Fe–B": 2.11, "Fe–Fe": 2.37, "Cr–Fe": 2.47}, "neighbours": {"Cr": "16 Fe (4 at 2.47 and 12 at 2.92 Å)", "Fe1": "12 Fe at 2.59 Å", "Fe2": "3 B at 2.11 Å, 1 Cr at 2.47 Å and 9 Fe (3 at 2.49 and 6 at 2.65 Å)", "Fe3": "2 B at 2.13 Å (152° apart), 10 Fe (1 at 2.37, 5 at 2.59 and 4 at 2.65 Å) and 2 Cr at 2.92 Å", "B": "8 Fe (4 at 2.11 and 4 at 2.13 Å) [BFe₈ square antiprism]"}, "lowest_mixture_of_other_formulas": [{"formula": "Fe", "share_of_atoms": 0.448}, {"formula": "Fe2B", "space_group": "I4/mcm", "share_of_atoms": 0.414, "formation_energy_eV_per_atom": -0.243, "structure_is_from": "the Materials Project"}, {"formula": "CrB", "space_group": "I4_1/amd", "share_of_atoms": 0.138, "formation_energy_eV_per_atom": -0.424, "structure_is_from": "the Materials Project"}], "energy_above_that_mixture_meV_per_atom": 39}, "run_times": {"relaxation_and_ground_state": ["The learned potential PET-OMat, first guess at the structure, which DFT may not use (29 atoms): 6 s on 4 vCPUs (AMD EPYC).", "r²SCAN single point (29 atoms, 3×3×3 k-mesh, spin-polarised): 69 s on 4 vCPUs (Intel Xeon).", "r²SCAN single point, 3 runs (29 atoms, spin-polarised, light settings): from 25 s (5×5×5 k-mesh) to 3.2 min (6×6×6 k-mesh) on 16 vCPUs (Intel Xeon), summing to 4.7 min.", "r²SCAN single point, 2 runs (29 atoms, 6×6×6 k-mesh, spin-polarised, light settings): 2.6 to 5.0 min each on 32 vCPUs (AMD EPYC).", "r²SCAN relaxation, 2 runs (29 atoms, 5×5×5 k-mesh, spin-polarised): 24 s (6 steps) and 62 s (7 steps) on 16 vCPUs (Intel Xeon).", "r²SCAN single point, 81 runs (spin-polarised): from 9 s (29 atoms, 5×5×5 k-mesh, light settings) to 7.5 min (29 atoms, 6×6×6 k-mesh, light settings) on 16 vCPUs, summing to 2.1 h.", "r²SCAN single point, with its SCF unconverged, 2 runs (29 atoms, 6×6×6 k-mesh, spin-polarised, light settings): 5.5 to 13 min each on 16 vCPUs (Intel Xeon).", "r²SCAN single point with band energies (29 atoms, 7×7×7 k-mesh, bands at 47 k-points, spin-polarised): 36 s on 16 vCPUs (Intel Xeon).", "Together these used 44 vCPU-hours."]}}